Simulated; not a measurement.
{"material": "Si₀.₁₂₅Ge₀.₈₇₅/Ge on Ge(110)", "family": "junctions of silicon, germanium and tin", "design": {"substrate": "Ge", "face": "110", "first": "Si0.125Ge0.875", "second": "Ge"}, "junction": "Si₀.₁₂₅Ge₀.₈₇₅/Ge on Ge(110)", "substrate": "Ge", "face": "110", "method": "VASP. Each layer is strained to the substrate's lattice and relaxed in r²SCAN+rVV10. Its band edges are HSE06's, plus the shift that spin–orbit coupling gives the valence edge in r²SCAN. A superlattice of the two, relaxed in r²SCAN, lines them up. An alloy's conduction edge is the centre of its lowest unfolded valley. Its valence edge comes from the centre of its cell's three top levels, split again by the standard three-band formula, with its parents' calculated splitting under this strain and the cell's own strength of spin–orbit coupling.", "check_against_measurements": {"summary": "Against 19 measured junctions on (001), the barrier for holes missed by 0.10 eV on average, which passed narrowly. Most were measured by only one laboratory each, 17 have pure silicon as one side, and only three differ in tin, by up to 10%. The four barriers for electrons all join silicon to alloys with at most 35% germanium, so those in germanium-rich or tin alloys are unchecked, as are junctions of germanium with its tin alloys, the (110) face and the gaps.", "properties": {"barrier for holes": {"bar": "met", "least_change_taken_as_resolved": "0.2 eV"}, "barrier for electrons": {"bar": "missed, with only four measured junctions against the six needed, though those were 0.05 eV off on average", "least_change_taken_as_resolved": "0.2 eV"}}}, "limits": "The atoms are at rest and the interfaces abrupt. Each layer is taken as coherent and uniform, whether or not it could be grown so. This method's gaps are mostly too small, by up to about 0.3 eV in cubic III–V compounds, 0.5 in cubic II–VI ones and 0.9 in ZnO, so it can close a narrow gap that is really open. Against the centre of the top levels in cells of 256 atoms, in r²SCAN without spin–orbit coupling, an alloy's valence edge was mostly within 0.04 eV, but up to 0.12 too low in alloys of very unlike anions, whose highest, partly localised level lay up to 0.18 above it. The small cell also mixes the valleys, so the conduction edge can lie 0.3 eV above the cell's lowest level, and is then uncertain by about 0.1.", "definition": "A barrier is the step in energy that a carrier meets in passing from the first layer into the second, as the mean of the superlattice's two interfaces. For electrons it is the second layer's conduction edge less the first's, and for holes the first layer's valence edge less the second's.", "barriers_eV": {"HSE06": {"electrons": 0.038, "holes": -0.063}, "HSE06 with spin–orbit coupling": {"electrons": 0.038, "holes": -0.088}}, "alignment_as_calculated": "of type II, with electrons in the first layer and holes in the second, whose edges lie 0.68 eV apart, though its smaller barrier is near enough to zero for the method's error to change the type", "first_layer": {"material": "Si0.125Ge0.875", "cell": "one special quasirandom structure of 32 atoms", "unstrained_a_by_Vegards_law_A": 5.623, "mean_strain_in_plane_percent": 0.48, "strain_along_growth_axis_percent": -0.28, "mean_tensile_stress_in_plane_GPa": 0.9, "mean_bond_lengths_A": {"Ge–Ge": 2.45, "Si–Ge": 2.412, "Si–Si": 2.372}, "band_gap_eV": {"HSE06": 0.837, "HSE06 with spin–orbit coupling": 0.767}, "HSE06_valleys_above_conduction_edge_eV": {"L": [0.02, 0.0, 0.09, 0.09], "Δ": [0.16, 0.16, 0.18], "X": [0.32, 0.29, 0.28], "Γ": [0.31]}, "splitting_of_top_two_valence_bands_from_its_parents_under_this_strain_eV": 0.04, "small_cells_own_highest_level_above_the_valence_edge_eV": 0.006, "structure_before_relaxing": {"cell_A": [[7.99, 0.0, 0.0], [0.0, 11.3, 0.0], [0.0, 0.0, 7.929]], "symbols": ["Si", "Si", "Ge", "Ge", "Ge", "Ge", "Ge", "Si", "Ge", "Ge", "Ge", "Ge", "Ge", "Ge", "Ge", "Si", "Ge", "Ge", "Ge", "Ge", "Ge", "Ge", "Ge", "Ge", "Ge", "Ge", "Ge", "Ge", "Ge", "Ge", "Ge", "Ge"], "positions_A": [[0.0, 0.0, 0.991], [0.0, 1.412, 2.973], [1.998, 2.825, 2.973], [1.998, 4.238, 0.991], [0.0, 0.0, 4.956], [0.0, 1.412, 6.938], [1.998, 2.825, 6.938], [1.998, 4.238, 4.956], [0.0, 5.65, 0.991], [0.0, 7.062, 2.973], [1.998, 8.475, 2.973], [1.998, 9.888, 0.991], [0.0, 5.65, 4.956], [0.0, 7.062, 6.938], [1.998, 8.475, 6.938], [1.998, 9.888, 4.956], [3.995, 0.0, 0.991], [3.995, 1.412, 2.973], [5.993, 2.825, 2.973], [5.993, 4.238, 0.991], [3.995, 0.0, 4.956], [3.995, 1.412, 6.938], [5.993, 2.825, 6.938], [5.993, 4.238, 4.956], [3.995, 5.65, 0.991], [3.995, 7.062, 2.973], [5.993, 8.475, 2.973], [5.993, 9.888, 0.991], [3.995, 5.65, 4.956], [3.995, 7.062, 6.938], [5.993, 8.475, 6.938], [5.993, 9.888, 4.956]]}, "structure_after_relaxing": {"cell_A": [[7.99, 0.0, 0.0], [0.0, 11.3, 0.0], [0.0, 0.0, 7.93]], "symbols": ["Si", "Si", "Ge", "Ge", "Ge", "Ge", "Ge", "Si", "Ge", "Ge", "Ge", "Ge", "Ge", "Ge", "Ge", "Si", "Ge", "Ge", "Ge", "Ge", "Ge", "Ge", "Ge", "Ge", "Ge", "Ge", "Ge", "Ge", "Ge", "Ge", "Ge", "Ge"], "positions_A": [[0.005, 0.026, 1.017], [0.008, 1.393, 2.956], [1.965, 2.816, 2.996], [1.993, 4.234, 0.995], [0.028, -0.003, 4.929], [0.009, 1.393, 6.957], [1.991, 2.84, 6.915], [1.989, 4.227, 4.951], [0.005, 5.654, 0.991], [0.009, 7.066, 2.982], [1.994, 8.502, 2.997], [1.966, 9.92, 0.996], [0.028, 5.624, 4.956], [0.009, 7.066, 6.93], [1.989, 8.508, 6.917], [1.993, 9.896, 4.952], [3.99, 0.004, 0.992], [3.986, 1.416, 2.982], [6.024, 2.786, 2.974], [5.997, 4.233, 0.995], [3.967, -0.025, 4.956], [3.985, 1.416, 6.931], [5.997, 2.809, 6.938], [6.002, 4.227, 4.952], [3.99, 5.648, 0.995], [3.986, 7.071, 2.978], [5.997, 8.472, 2.975], [6.024, 9.919, 0.996], [3.968, 5.618, 4.952], [3.986, 7.072, 6.934], [6.002, 8.478, 6.939], [5.997, 9.896, 4.953]]}}, "second_layer": {"material": "Ge", "cell": "four atoms", "unstrained_a_by_Vegards_law_A": 5.65, "mean_strain_in_plane_percent": 0.0, "strain_along_growth_axis_percent": -0.0, "mean_tensile_stress_in_plane_GPa": -0.1, "mean_bond_lengths_A": {"Ge–Ge": 2.447}, "band_gap_eV": {"HSE06": 0.812, "HSE06 with spin–orbit coupling": 0.716}, "HSE06_valleys_above_conduction_edge_eV": {"L": [-0.0, -0.0, 0.0, 0.0], "Γ": [0.09], "Δ": [0.24, 0.24, 0.24], "X": [0.44, 0.44, 0.44]}, "r2SCAN_splitting_of_top_two_valence_bands_eV": 0.0, "structure_before_relaxing": {"cell_A": [[3.995, 0.0, 0.0], [0.0, 5.65, 0.0], [0.0, 0.0, 3.995]], "symbols": ["Ge", "Ge", "Ge", "Ge"], "positions_A": [[0.0, 0.0, 0.999], [0.0, 1.412, 2.996], [1.998, 2.825, 2.996], [1.998, 4.238, 0.999]]}, "structure_after_relaxing": {"cell_A": [[3.995, 0.0, 0.0], [0.0, 5.65, 0.0], [0.0, 0.0, 3.995]], "symbols": ["Ge", "Ge", "Ge", "Ge"], "positions_A": [[0.0, 0.0, 0.999], [0.0, 1.412, 2.996], [1.998, 2.825, 2.996], [1.998, 4.238, 0.999]]}}, "superlattice_before_relaxing": {"cell_A": [[7.99, 0.0, 0.0], [0.0, 11.3, 0.0], [0.0, 0.0, 31.841]], "symbols": ["Si", "Si", "Ge", "Ge", "Ge", "Ge", "Ge", "Si", "Ge", "Ge", "Ge", "Ge", "Ge", "Ge", "Ge", "Si", "Ge", "Ge", "Ge", "Ge", "Ge", "Ge", "Ge", "Ge", "Ge", "Ge", "Ge", "Ge", "Ge", "Ge", "Ge", "Ge", "Si", "Si", "Ge", "Ge", "Ge", "Ge", "Ge", "Si", "Ge", "Ge", "Ge", "Ge", "Ge", "Ge", "Ge", "Si", "Ge", "Ge", "Ge", "Ge", "Ge", "Ge", "Ge", "Ge", "Ge", "Ge", "Ge", "Ge", "Ge", "Ge", "Ge", "Ge", "Ge", "Ge", "Ge", "Ge", "Ge", "Ge", "Ge", "Ge", "Ge", "Ge", "Ge", "Ge", "Ge", "Ge", "Ge", "Ge", "Ge", "Ge", "Ge", "Ge", "Ge", "Ge", "Ge", "Ge", "Ge", "Ge", "Ge", "Ge", "Ge", "Ge", "Ge", "Ge", "Ge", "Ge", "Ge", "Ge", "Ge", "Ge", "Ge", "Ge", "Ge", "Ge", "Ge", "Ge", "Ge", "Ge", "Ge", "Ge", "Ge", "Ge", "Ge", "Ge", "Ge", "Ge", "Ge", "Ge", "Ge", "Ge", "Ge", "Ge", "Ge", "Ge", "Ge", "Ge"], "positions_A": [[0.005, 0.026, 1.017], [0.008, 1.393, 2.956], [1.965, 2.816, 2.996], [1.993, 4.234, 0.995], [0.028, 11.297, 4.929], [0.009, 1.393, 6.957], [1.991, 2.84, 6.915], [1.989, 4.227, 4.951], [0.005, 5.654, 0.991], [0.009, 7.066, 2.982], [1.994, 8.502, 2.997], [1.966, 9.92, 0.996], [0.028, 5.624, 4.956], [0.009, 7.066, 6.93], [1.989, 8.508, 6.917], [1.993, 9.896, 4.952], [3.99, 0.004, 0.992], [3.986, 1.416, 2.982], [6.024, 2.786, 2.974], [5.997, 4.233, 0.995], [3.967, 11.275, 4.956], [3.985, 1.416, 6.931], [5.997, 2.809, 6.938], [6.002, 4.227, 4.952], [3.99, 5.648, 0.995], [3.986, 7.071, 2.978], [5.997, 8.472, 2.975], [6.024, 9.919, 0.996], [3.968, 5.618, 4.952], [3.986, 7.072, 6.934], [6.002, 8.478, 6.939], [5.997, 9.896, 4.953], [0.005, 0.026, 8.947], [0.008, 1.393, 10.886], [1.965, 2.816, 10.926], [1.993, 4.234, 8.925], [0.028, 11.297, 12.859], [0.009, 1.393, 14.887], [1.991, 2.84, 14.845], [1.989, 4.227, 12.881], [0.005, 5.654, 8.921], [0.009, 7.066, 10.912], [1.994, 8.502, 10.927], [1.966, 9.92, 8.926], [0.028, 5.624, 12.886], [0.009, 7.066, 14.86], [1.989, 8.508, 14.847], [1.993, 9.896, 12.882], [3.99, 0.004, 8.922], [3.986, 1.416, 10.912], [6.024, 2.786, 10.904], [5.997, 4.233, 8.925], [3.967, 11.275, 12.886], [3.985, 1.416, 14.861], [5.997, 2.809, 14.868], [6.002, 4.227, 12.882], [3.99, 5.648, 8.925], [3.986, 7.071, 10.908], [5.997, 8.472, 10.905], [6.024, 9.919, 8.926], [3.968, 5.618, 12.882], [3.986, 7.072, 14.864], [6.002, 8.478, 14.869], [5.997, 9.896, 12.883], [7.99, 0.0, 16.859], [7.99, 1.412, 18.856], [1.998, 2.825, 18.856], [1.998, 4.238, 16.859], [7.99, 0.0, 20.854], [7.99, 1.412, 22.851], [1.998, 2.825, 22.851], [1.998, 4.238, 20.854], [7.99, 0.0, 24.849], [7.99, 1.412, 26.847], [1.998, 2.825, 26.847], [1.998, 4.238, 24.849], [7.99, 0.0, 28.844], [7.99, 1.412, 30.842], [1.998, 2.825, 30.842], [1.998, 4.238, 28.844], [7.99, 5.65, 16.859], [7.99, 7.062, 18.856], [1.998, 8.475, 18.856], [1.998, 9.888, 16.859], [7.99, 5.65, 20.854], [7.99, 7.062, 22.851], [1.998, 8.475, 22.851], [1.998, 9.888, 20.854], [7.99, 5.65, 24.849], [7.99, 7.062, 26.847], [1.998, 8.475, 26.847], [1.998, 9.888, 24.849], [7.99, 5.65, 28.844], [7.99, 7.062, 30.842], [1.998, 8.475, 30.842], [1.998, 9.888, 28.844], [3.995, 0.0, 16.859], [3.995, 1.412, 18.856], [5.993, 2.825, 18.856], [5.993, 4.238, 16.859], [3.995, 0.0, 20.854], [3.995, 1.412, 22.851], [5.993, 2.825, 22.851], [5.993, 4.238, 20.854], [3.995, 0.0, 24.849], [3.995, 1.412, 26.847], [5.993, 2.825, 26.847], [5.993, 4.238, 24.849], [3.995, 0.0, 28.844], [3.995, 1.412, 30.842], [5.993, 2.825, 30.842], [5.993, 4.238, 28.844], [3.995, 5.65, 16.859], [3.995, 7.062, 18.856], [5.993, 8.475, 18.856], [5.993, 9.888, 16.859], [3.995, 5.65, 20.854], [3.995, 7.062, 22.851], [5.993, 8.475, 22.851], [5.993, 9.888, 20.854], [3.995, 5.65, 24.849], [3.995, 7.062, 26.847], [5.993, 8.475, 26.847], [5.993, 9.888, 24.849], [3.995, 5.65, 28.844], [3.995, 7.062, 30.842], [5.993, 8.475, 30.842], [5.993, 9.888, 28.844]]}, "superlattice_after_relaxing": {"cell_A": [[7.99, 0.0, 0.0], [0.0, 11.3, 0.0], [0.0, 0.0, 31.841]], "symbols": ["Si", "Si", "Ge", "Ge", "Ge", "Ge", "Ge", "Si", "Ge", "Ge", "Ge", "Ge", "Ge", "Ge", "Ge", "Si", "Ge", "Ge", "Ge", "Ge", "Ge", "Ge", "Ge", "Ge", "Ge", "Ge", "Ge", "Ge", "Ge", "Ge", "Ge", "Ge", "Si", "Si", "Ge", "Ge", "Ge", "Ge", "Ge", "Si", "Ge", "Ge", "Ge", "Ge", "Ge", "Ge", "Ge", "Si", "Ge", "Ge", "Ge", "Ge", "Ge", "Ge", "Ge", "Ge", "Ge", "Ge", "Ge", "Ge", "Ge", "Ge", "Ge", "Ge", "Ge", "Ge", "Ge", "Ge", "Ge", "Ge", "Ge", "Ge", "Ge", "Ge", "Ge", "Ge", "Ge", "Ge", "Ge", "Ge", "Ge", "Ge", "Ge", "Ge", "Ge", "Ge", "Ge", "Ge", "Ge", "Ge", "Ge", "Ge", "Ge", "Ge", "Ge", "Ge", "Ge", "Ge", "Ge", "Ge", "Ge", "Ge", "Ge", "Ge", "Ge", "Ge", "Ge", "Ge", "Ge", "Ge", "Ge", "Ge", "Ge", "Ge", "Ge", "Ge", "Ge", "Ge", "Ge", "Ge", "Ge", "Ge", "Ge", "Ge", "Ge", "Ge", "Ge", "Ge"], "positions_A": [[0.002, 0.026, 1.03], [0.01, 1.391, 2.963], [1.964, 2.815, 3.001], [1.992, 4.231, 0.999], [0.029, 11.293, 4.929], [0.009, 1.389, 6.954], [1.991, 2.837, 6.914], [1.989, 4.224, 4.953], [0.003, 5.651, 0.987], [0.012, 7.063, 2.98], [1.994, 8.502, 3.001], [1.964, 9.922, 1.002], [0.029, 5.62, 4.954], [0.01, 7.063, 6.927], [1.989, 8.506, 6.915], [1.992, 9.893, 4.955], [3.992, 0.002, 0.99], [3.984, 1.414, 2.98], [6.025, 2.78, 2.976], [5.998, 4.231, 1.0], [3.966, 11.271, 4.953], [3.985, 1.413, 6.928], [5.998, 2.806, 6.935], [6.001, 4.224, 4.95], [3.993, 5.641, 0.997], [3.984, 7.068, 2.977], [5.997, 8.466, 2.975], [6.026, 9.921, 1.003], [3.966, 5.615, 4.95], [3.986, 7.069, 6.931], [6.002, 8.476, 6.937], [5.998, 9.894, 4.951], [0.006, 0.023, 8.938], [0.009, 1.388, 10.87], [1.964, 2.81, 10.921], [1.994, 4.231, 8.923], [0.029, 11.296, 12.839], [0.012, 1.412, 14.846], [1.997, 2.848, 14.839], [1.991, 4.224, 12.871], [0.006, 5.652, 8.92], [0.01, 7.063, 10.913], [1.994, 8.501, 10.924], [1.965, 9.918, 8.923], [0.03, 5.62, 12.887], [0.012, 7.06, 14.865], [1.996, 8.498, 14.833], [1.993, 9.895, 12.877], [3.99, 0.001, 8.919], [3.986, 1.412, 10.91], [6.026, 2.781, 10.9], [5.998, 4.23, 8.923], [3.967, 11.272, 12.886], [3.983, 1.412, 14.865], [5.993, 2.81, 14.866], [6.001, 4.224, 12.877], [3.99, 5.645, 8.922], [3.986, 7.071, 10.903], [5.998, 8.471, 10.903], [6.025, 9.917, 8.924], [3.967, 5.609, 12.869], [3.984, 7.057, 14.85], [5.995, 8.46, 14.861], [5.999, 9.894, 12.883], [7.993, -0.001, 16.848], [7.989, 1.414, 18.849], [1.998, 2.825, 18.851], [1.999, 4.24, 16.855], [7.99, 0.004, 20.852], [7.991, 1.414, 22.855], [1.997, 2.829, 22.851], [1.997, 4.239, 20.85], [7.99, 0.005, 24.86], [7.99, 1.418, 26.864], [1.998, 2.831, 26.853], [1.997, 4.24, 24.851], [7.99, 0.001, 28.864], [7.988, 1.39, 30.886], [1.991, 2.816, 30.847], [1.996, 4.24, 28.855], [7.993, 5.653, 16.863], [7.988, 7.065, 18.859], [1.997, 8.475, 18.852], [1.999, 9.885, 16.853], [7.99, 5.653, 20.855], [7.991, 7.065, 22.852], [1.997, 8.48, 22.851], [1.997, 9.89, 20.849], [7.99, 5.653, 24.85], [7.99, 7.065, 26.847], [1.997, 8.478, 26.851], [1.997, 9.89, 24.852], [7.99, 5.654, 28.844], [7.988, 7.068, 30.838], [1.99, 8.487, 30.854], [1.998, 9.89, 28.849], [3.993, 0.002, 16.861], [3.997, 1.414, 18.857], [5.992, 2.831, 18.855], [5.992, 4.24, 16.854], [3.995, 0.003, 20.855], [3.995, 1.415, 22.852], [5.993, 2.828, 22.853], [5.993, 4.239, 20.855], [3.995, 0.004, 24.851], [3.995, 1.416, 26.848], [5.991, 2.83, 26.851], [5.993, 4.24, 24.851], [3.995, 0.003, 28.844], [3.997, 1.416, 30.838], [5.999, 2.822, 30.844], [5.994, 4.24, 28.851], [3.993, 5.657, 16.857], [3.997, 7.065, 18.857], [5.993, 8.481, 18.856], [5.992, 9.885, 16.853], [3.995, 5.653, 20.854], [3.995, 7.066, 22.853], [5.993, 8.479, 22.853], [5.993, 9.891, 20.855], [3.995, 5.653, 24.852], [3.995, 7.063, 26.853], [5.992, 8.477, 26.849], [5.993, 9.891, 24.852], [3.995, 5.659, 28.858], [3.997, 7.078, 30.856], [6.0, 8.493, 30.85], [5.992, 9.89, 28.845]]}, "run_times": ["r²SCAN+rVV10 relaxation of a strained layer in VASP, 2 runs (4 to 32 atoms): 65 to 2,198 s each on 16 vCPUs (Intel Xeon).", "r²SCAN and HSE06 levels of a strained layer in VASP, 2 runs (4 to 32 atoms): 246 to 4,660 s each on 16 vCPUs (AMD EPYC, Intel Xeon).", "r²SCAN levels of a strained layer, without and with spin–orbit coupling, in VASP, 2 runs (4 to 32 atoms): 62 to 1,088 s each on 16 vCPUs (AMD EPYC, Intel Xeon).", "r²SCAN relaxation of the superlattice in VASP (128 atoms): 2,689 s on 60 vCPUs (Intel Xeon)."]}